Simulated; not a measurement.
{"series": "Crystals of M(C15H27Si)2 (C15H27Si is Cc1c(C)c([Si](C)(C)C(C)(C)C)[c-](C)c1C)", "what_changes": "the metal M, or the crystal's form", "about": "These values are gathered from the members' own records, and the series may have further members that aren't given here. A pair of members is compared in the methods that have both. The methods disagree on it if two put it in opposite orders, each by more than any stated margin, and it's otherwise too close to tell if one is within that margin. Signs are counted likewise. A percentage is null where the mean size is within the margin. Agreement between methods doesn't show that they're right.", "quantities": [{"quantity": "the static energy of sublimation, in kJ/mol", "methods_and_checks": ["Plane-wave PAW DFT in VASP 6.6.1, at 520 eV, without spin–orbit coupling. rev-vdW-DF2 relaxed the crystal, with its cell and in its starting symmetry unless a mode at Γ proved clearly unstable, and the free molecule. r²SCAN-D4, r²SCAN+rVV10 and, in all but the dearest crystals, PBE0-D4 are single points on those structures. The compound is taken to stay this crystal and to evaporate whole: melting, other crystal forms, the loss of a ligand and decomposition weren't calculated, so a value doesn't show that it can be sublimed. In a check against measurements, rev-vdW-DF2 met our marks for enthalpies and temperatures, but missed our mark for changes between like compounds. They're mostly halides, carbonyls, cyclopentadienyls and β-diketonates, with no amide or alkoxide. Some vibrations, single points and gases' shapes were redone after its first scores. On 69 measured crystals the enthalpy's mean error was 13% in rev-vdW-DF2, 13% in r²SCAN-D4, 19% in r²SCAN+rVV10 and 11% in PBE0-D4, with biases of +8%, +3%, +17% and +3%. Part of that is the measurements', as two of one compound differ by 13% on average, in the 39 that have several. In rev-vdW-DF2 the change between 92 like pairs was off by 14 kJ/mol (81% of its mean size), with the right sign in 40 of the 53 changes of 10 kJ/mol or more. On 29, the kelvins at which a measured pressure is reached were off by 8%, 12%, 8% and 12%, in that order of methods, and the pressures by a mean 1.0, 1.6, 1.0 and 1.7 powers of ten. For the 16 metal-organics, hypothetical packings included, log10 of the calculated pressure over the measured one averaged +1.2, +1.9, +0.1 and +2.4, and 9 M(acac)3's entropies of sublimation were 12 to 20% too high, which r²SCAN+rVV10's high enthalpies offset. Hypothetical packings were off by 24% in 25 enthalpies and 15% in 6 temperatures, in rev-vdW-DF2. The worst temperature, ZrBr4's, was off by -44%."], "members": [{"member": "Ti(C15H27Si)2 in P2_1/c, COD 4116844", "rev-vdW-DF2": 156.8, "r²SCAN-D4": 139.7, "r²SCAN+rVV10": 166.7, "PBE0-D4": 133.1}, {"member": "Pb(C15H27Si)2 in P2_1/c, COD 4078332", "rev-vdW-DF2": 166.7, "r²SCAN-D4": 143.8, "r²SCAN+rVV10": 168.2, "PBE0-D4": 136.7}], "agreement": {"margin": 2.0, "all methods": {"on_each_member's_sign": {"agree": 2, "disagree": 0}, "on_each_pair's_order": {"agree": 0, "disagree": 0, "too_close_to_tell": 1}}, "r²SCAN-D4 against rev-vdW-DF2": {"on_each_member's_sign": {"agree": 2, "disagree": 0}, "on_each_pair's_order": {"agree": 1, "disagree": 0}, "mean_difference": -20.0, "mean_absolute_difference_as_percent_of_the_mean_size": 12.4, "mean_absolute_difference_in_changes_between_members_as_percent_of_their_mean_size": 58.6}, "r²SCAN+rVV10 against rev-vdW-DF2": {"on_each_member's_sign": {"agree": 2, "disagree": 0}, "on_each_pair's_order": {"agree": 0, "disagree": 0, "too_close_to_tell": 1}, "mean_difference": 5.7, "mean_absolute_difference_as_percent_of_the_mean_size": 3.5, "mean_absolute_difference_in_changes_between_members_as_percent_of_their_mean_size": 84.8}, "PBE0-D4 against rev-vdW-DF2": {"on_each_member's_sign": {"agree": 2, "disagree": 0}, "on_each_pair's_order": {"agree": 1, "disagree": 0}, "mean_difference": -26.9, "mean_absolute_difference_as_percent_of_the_mean_size": 16.6, "mean_absolute_difference_in_changes_between_members_as_percent_of_their_mean_size": 63.6}}}]}